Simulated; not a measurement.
{"formula": "GeSb4Se7", "space_group": "P-3m1", "property": "band gap", "method": {"name": "HSE06, without phonons or spin–orbit coupling, but for the values that name the coupling", "program": "dft"}, "notes": ["The change that spin–orbit coupling makes to the gap is from HSE06 made self-consistent with it.", "In our tests on 16 gaps under 4 eV, HSE06 with the coupling was 0.2 eV narrower than measured on average, and it can be 1 eV narrower in an ionic crystal.", "The remaining notes are on the crystal's structure and ground state.", "The ground state's two gaps alone don't show whether spin–orbit coupling has inverted the bands."], "caution": "Some of these results are doubtful; see the notes after them.", "values": {"band_gap_eV": 0.39, "gap_type": "direct", "valence_top_at": "A", "conduction_bottom_at": "A", "least_direct_gap_eV": 0.39, "band_gap_with_spin_orbit_eV": 0.27, "least_direct_gap_with_spin_orbit_eV": 0.27}, "structure": {"cell": {"a": 4.017, "c": 22.573}, "sites": [["Ge", "1a", 0, 0, 0], ["Sb", "2d", "1/3", "2/3", 0.1544], ["Sb", "2d", "1/3", "2/3", 0.4166], ["Se", "1b", 0, 0, 0.5], ["Se", "2c", 0, 0, 0.2228], ["Se", "2d", "1/3", "2/3", 0.6521], ["Se", "2d", "1/3", "2/3", 0.9298]], "relaxed_in": "r²SCAN+rVV10", "starting_structure": "a calculated one from the Alexandria database"}, "ground_state": {"method": "r²SCAN+rVV10", "program": "dft", "energy_above_hull_meV_per_atom": 25, "band_gap_eV": 0.23, "band_gap_with_spin_orbit_eV": 0.13, "magnetic_order": "none"}, "notes_on_the_results": {"notes": ["In so narrow a gap the coupling may have inverted the bands, which this calculation doesn't check."], "on_the_method": {"known_error": "In our tests on 27 semiconductors to which it gave under 1 eV, HSE06 missed the measured gap by 0.2 eV on average."}}, "run_times": {"this_property": ["HSE06 single point with band energies, 6 runs (12 atoms): from 29 s (36 k-points, bands at 3 k-points) to 73 s (98 k-points, bands at 4 k-points) on 16 vCPUs (AMD EPYC), summing to 5.1 min.", "HSE06+SOC single point with band energies, 3 runs (12 atoms, 36 k-points): from 2.1 min (bands at 3 k-points) to 2.8 min (bands at 1 k-point) on 32 vCPUs (AMD EPYC), summing to 7.1 min.", "Together these used 5.1 vCPU-hours."]}}